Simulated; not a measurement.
{"formula": "Tl2TeBr6", "space_group": "P4/mnc", "property": "relaxed structure and ground state", "method": {"name": "PBEsol", "program": "VASP 6.6.1", "in_general": "The crystal is relaxed with density functional theory in VASP, a plane-wave PAW code, using PBEsol, a GGA functional, with spin. DFT starts from a learned potential's guess (PET-MAD or PET-OMat) where that lies near the starting structure, and from the starting structure too where the guess goes far. A few collinear magnetic orders are tried wherever a moment survives, and the relaxation keeps the starting symmetry unless such an order lowers it. All this is at 0 K, for perfectly ordered crystals, without zero-point energy, spin–orbit coupling, a Hubbard U or long-range dispersion forces. VASP gives the energies, forces and stresses, and our own optimiser moves the atoms and the cell, with the stress corrected for the finite cutoff.", "caveats": ["Spin–orbit coupling, which is left out, may narrow this gap. In our tests on 202 insulators with thallium, pooled over methods from PBE and r²SCAN to hybrids and G₀W₀, it took 0.15 eV off the gap in the median, and up to 1.0."]}, "values": {"volume_Å3_per_atom": 31.98, "density_g_per_cm3": 5.86, "formation_energy_eV_per_atom": -0.579, "band_gap_eV": 2.0, "least_direct_gap_eV": 2.19, "magnetic_order": "none"}, "structure": {"cell": {"a": 7.237, "c": 10.988}, "sites": [["Tl", "4d", 0, 0.5, 0.25], ["Te", "2a", 0, 0, 0], ["Br", "4e", 0, 0, 0.2469], ["Br", "8h", 0.2016, 0.314, 0]], "relaxed_in": "PBEsol", "starting_structure": "a measured one from the Crystallography Open Database", "before_relaxation": {"space_group": "P4/mnc", "cell": {"a": 7.468, "c": 10.682}, "sites": [["Tl", "4d", 0, 0.5, 0.25], ["Te", "2a", 0, 0, 0], ["Br", "4e", 0, 0, 0.255], ["Br", "8h", 0.2292, 0.2883, 0]]}}, "measured": ["Measured at an unlisted temperature: a = 7.468 Å and c = 10.682 Å (Journal of Alloys and Compounds 367, 115, 2004; COD 1533512). The relaxed volume is 3.4% smaller. In the measured cell, the relaxed fractional coordinates put every atom within 0.29 Å of its measured place."], "notes_on_the_results": {"notes": ["Relaxed Tl₂TeBr₆: space group P4/mnc, 18 atoms in the primitive cell, 31.98 Å³ per atom, 5.86 g/cm³", "Neighbours: Tl has 8 Br (4 at 3.39 and 4 at 3.62 Å) [distorted TlBr₈ cube; 4 more Br at 4.17 Å]. Te has 6 Br (4 at 2.70 and 2 at 2.71 Å) [TeBr₆ octahedron]. Br1 has 1 Te at 2.71 Å and 4 Tl at 3.62 Å. Br2 has 1 Te at 2.70 Å and 2 Tl at 3.39 Å.", "DFT ends in this structure both from the starting structure and from a learned potential's guess.", "Formation energy: −0.579 eV per atom, from hcp Tl (space group P6_3/mmc), trigonal Te (space group P3_121) and solid Br₂ (space group Cmce).", "Magnetism: no moments survive from a start with parallel spins.", "Band gap (PBEsol): 2.00 eV, indirect, from M to R. The least direct gap is 2.19 eV, at a point near k = (0.41, 0, 0.41). Spin–orbit coupling, which is left out, may narrow this gap. In our tests on 202 insulators with thallium, pooled over methods from PBE and r²SCAN to hybrids and G₀W₀, it took 0.15 eV off the gap in the median, and up to 1.0. Here k is in the reciprocal axes of the conventional cell."]}, "run_times": {"this_calculation": ["VASP, PBEsol single point, 2 runs (18 atoms, 8 k-points, spin-polarised, light settings): 41 s to 1.9 min each on 32 vCPUs.", "The learned potential PET-OMat, finite-difference Hessian to precondition DFT's relaxation, 3 runs (18 atoms): 10 to 11 s each on 4 vCPUs (AMD EPYC), summing to 32 s.", "VASP, PBEsol relaxation, 3 runs (18 atoms): from 2.0 min (8 k-points, 5 steps) to 2.5 min (8 k-points, 6 steps) on 32 vCPUs, summing to 6.7 min.", "VASP, PBEsol single point with band energies (18 atoms, 36 k-points, bands at 92 k-points): 6.3 min on 32 vCPUs (AMD EPYC).", "Together these used 8.4 vCPU-hours."]}}